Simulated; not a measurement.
{"formula": "LaPd9Cu3", "space_group": "C2/m", "property": "relaxed structure and formation energy", "method": {"name": "r²SCAN", "program": "dft", "known_error": "On alloys and other crystals with few anions or none in our tests, it missed measured formation enthalpies by 0.05 eV per atom and volumes by 1.5% on average. Its competing phases and elements may have used any of our builds. Put on one zero, their energies agreed within 0.13 meV per atom in nine of ten, but about one magnetic run in fifty ended in another state."}, "notes": ["A learned potential took the relaxation's first steps, and DFT finished it. No distortion of lower symmetry was looked for, except any that an order of spins or orbitals brings, so the crystal may be unstable against one.", "The hull is built from a list of measured and predicted phases of these elements, in the same method. Most of those were relaxed by a learned potential and then loosely by DFT, which in a few left the potential's cell as it was.", "In our tests the cohesive energies of 22 transition metals missed by 0.4 eV per atom on average, and a compound carries its elements' errors in proportion.", "The states at the Fermi level are averaged over about 0.1 eV.", "A label such as Pd1 counts that element's sites, in the structure's order.", "The formation energy is relative to double hcp La, fcc Pd (ferromagnetic in r²SCAN, unlike the real metal; the moments lower that metal by about 10 meV per Pd atom) and fcc Cu.", "Our list of phases has no other structure of this formula, so none was compared."], "structure": {"cell": {"a": 5.037, "b": 12.738, "c": 6.735, "beta": 110.37}, "sites": [["La", "2a", 0, 0, 0], ["Pd", "2c", 0, 0, 0.5], ["Pd", "8j", 0.1012, 0.3882, 0.2177], ["Pd", "8j", 0.1642, 0.1779, 0.3441], ["Cu", "2d", 0, 0.5, 0.5], ["Cu", "4e", 0.25, 0.25, 0]], "relaxed_in": "r²SCAN", "before_relaxation": {"source": "a guess, made by putting other elements into another crystal's structure, and relaxing or resizing it with learned potentials", "space_group": "C2/m", "cell": {"a": 5.057, "b": 12.706, "c": 6.787, "beta": 110.79}, "sites": [["La", "2a", 0, 0, 0], ["Pd", "2c", 0, 0, 0.5], ["Pd", "8j", 0.1034, 0.388, 0.2173], ["Pd", "8j", 0.1703, 0.177, 0.3463], ["Cu", "2d", 0, 0.5, 0.5], ["Cu", "4e", 0.25, 0.25, 0]]}}, "values": {"formation_energy_eV_per_atom": -0.322, "energy_above_hull_meV_per_atom": 9, "cohesive_energy_eV_per_atom": 4.36, "band_gap_eV": 0.0, "states_at_fermi_level_per_eV_per_atom": 0.7, "unenhanced_sommerfeld_coefficient_mJ_per_K2_per_mol_of_atoms": 1.65, "density_g_per_cm3": 10.55, "volume_Å3_per_atom": 15.58, "magnetic_order": "none", "dimensions_of_bonding": 3, "is_polar": false, "nearest_neighbours_Å": {"Cu–Cu": 2.52, "Pd–Cu": 2.52, "La–Pd": 3.14}, "neighbours": {"La": "14 Pd (4 at 3.14, 8 at 3.20 and 2 at 3.37 Å) and 6 Cu (4 at 3.42 and 2 at 3.43 Å)", "Pd1": "2 Cu at 2.52 Å, 8 Pd (4 at 2.65 and 4 at 2.74 Å) and 2 La at 3.37 Å [icosahedron]", "Pd2": "3 Cu at 2.56 Å, 7 Pd at 2.65 to 2.90 Å and 2 La at 3.20 Å [distorted icosahedron]", "Pd3": "3 Cu (1 at 2.66, 1 at 2.68 and 1 at 2.80 Å), 10 Pd at 2.70 to 3.30 Å and 1 La at 3.14 Å", "Cu1": "10 Pd (2 at 2.52, 4 at 2.56 and 4 at 2.80 Å) and 2 La at 3.43 Å [icosahedron]", "Cu2": "2 Cu at 2.52 Å, 8 Pd (4 at 2.56, 2 at 2.66 and 2 at 2.68 Å) and 2 La at 3.42 Å [icosahedron]"}, "lowest_mixture_of_other_formulas": [{"formula": "PdCu", "space_group": "Pm-3m", "share_of_atoms": 0.462, "formation_energy_eV_per_atom": -0.124, "structure_is_from": "the Materials Project"}, {"formula": "LaPd5", "space_group": "P6/mmm", "share_of_atoms": 0.462, "formation_energy_eV_per_atom": -0.594, "structure_is_from": "the Materials Project"}, {"formula": "Pd", "share_of_atoms": 0.077}], "energy_above_that_mixture_meV_per_atom": 9}, "notes_on_the_results": {"notes": ["The relaxed crystal is itself among the listed phases, one built by analogy with a form of LaPd₉Pt₃.", "No lower state came from starting with parallel spins."]}, "run_times": {"relaxation_and_ground_state": ["The learned potential PET-MAD, first guess at the structure, which DFT may not use (13 atoms): 23 s on 4 vCPUs (Intel Xeon).", "r²SCAN single point, 2 runs (13 atoms): 19 s (192 k-points, light settings) and 28 s (48 k-points, spin-polarised) on 4 vCPUs (AMD EPYC).", "r²SCAN single point, 3 runs (13 atoms): from 13 s (192 k-points, spin-polarised, light settings) to 21 s (450 k-points) on 16 vCPUs, summing to 48 s.", "r²SCAN relaxation (13 atoms, 240 k-points, 5 steps): 14 s on 16 vCPUs (AMD EPYC).", "r²SCAN single point with band energies (13 atoms, 240 k-points, bands at 338 k-points): 26 s on 16 vCPUs (AMD EPYC).", "Together these used 28 vCPU-minutes."]}}